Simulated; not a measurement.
{"formula": "Fe5(TeO3)6Cl2", "space_group": "P1", "property": "relaxed structure and formation energy", "method": {"name": "r²SCAN+U+rVV10 (U = 2.5 eV on Fe)", "program": "our DFT code", "known_error": "On oxides and halides with a U in our tests, it missed measured formation enthalpies by 0.03 eV per atom and volumes by 2% on average. Its competing phases and elements may have used one too. Put on one zero, their energies agreed within 0.13 meV per atom in nine of ten, but about one magnetic run in fifty ended in another state."}, "notes": ["A learned potential took the relaxation's first steps, and DFT finished it. No distortion of lower symmetry was looked for, except any that an order of spins or orbitals brings, so the crystal may be unstable against one.", "The values with spin–orbit coupling rest on a further run, with no atom moved and the spins started along c. All the others leave it out. In our tests on six compounds, our DFT code and VASP differed by 0.01 eV per atom on average in the coupling's effect on the formation energy.", "The hull is built from a list of measured and predicted phases of these elements, in the same method. Most of those were relaxed by a learned potential and then loosely by DFT, which in a few left the potential's cell as it was.", "The energies of the metals with a U, and of O₂, F₂ and Cl₂, each have a shift that is fitted to measured formation enthalpies.", "A label such as Fe1 counts that element's sites, in the structure's order.", "The formation energy is relative to Fe's fitted energy, trigonal Te, Cl₂'s fitted energy and O₂'s fitted energy.", "In our tests on oxides, the gap in r²SCAN with a U missed measured ones by 0.5 eV on average, and was about as often too wide as too narrow.", "r²SCAN+U+rVV10 can choose the wrong magnetic order, or give one to a crystal that really has none.", "With a U, an order of the d orbitals can distort a crystal far more than it really does."], "caution": "Some of these results are doubtful; see the notes after them.", "values": {"formation_energy_eV_per_atom": -1.346, "energy_above_hull_meV_per_atom": 6, "band_gap_eV": 0.79, "gap_is_direct": false, "least_direct_gap_eV": 0.86, "density_g_per_cm3": 5.39, "volume_Å3_per_atom": 13.96, "magnetic_order": "ferrimagnetic", "kind_of_order_is_decided_in_this_method": true, "net_moment_μB_per_formula_unit": 14.0, "formation_energy_with_spin_orbit_eV_per_atom": -1.335, "band_gap_with_spin_orbit_eV": 0.78, "dimensions_of_bonding": 3, "is_polar": true, "nearest_neighbours_Å": {"Te–O": 1.88, "Fe–O": 1.94, "Te–Cl": 2.94}, "neighbours": {"Fe1": "6 O at 2.06 to 2.29 Å [FeO₆ octahedron, uneven bonds, angles 75 to 100°]", "Fe2 and Fe4": "6 O at 1.94 to 2.26 Å [FeO₆ octahedron, uneven bonds, angles 77 to 101°]", "Fe3 and Fe5": "6 O at 1.95 to 2.11 Å [FeO₆ octahedron, angles 83 to 99°]", "Te1 and Te6": "3 O at 1.88 to 1.93 Å and 1 Cl at 2.94 to 2.96 Å [TeO₃ trigonal pyramid]", "Te2 and Te5": "4 O (3 at 1.88 to 1.96 and 1 at 2.42 to 2.43 Å) and 1 Cl at 3.13 Å [TeO₃ trigonal pyramid]", "Te3": "4 O (3 at 1.88 to 1.96 and 1 at 2.45 Å) [TeO₃ trigonal pyramid]", "Te4": "5 O (3 at 1.90 to 1.97 and 2 at 2.37 to 2.47 Å) [TeO₃ trigonal pyramid]", "Cl1 and Cl2": "2 Te at 2.94 to 3.13 Å (81 to 85° apart)", "O1, O3, O5, O7, O9, O10, O12, O14 and O18": "1 Te at 1.88 to 1.97 Å and 2 Fe at 1.95 to 2.14 Å", "O2": "1 Te at 1.89 Å and 1 Fe at 1.98 Å (Te–O–Fe 101°)", "O4, O6, O13 and O15": "2 Te (1 at 1.88 to 1.90 and 1 at 2.37 to 2.45 Å) and 1 Fe at 1.94 to 2.11 Å", "O8 and O11": "1 Te at 1.92 Å and 2 Fe at 2.08 to 2.29 Å", "O16": "2 Fe at 1.96 and 2.06 Å and 1 Te at 1.96 Å", "O17": "2 Te at 1.88 and 2.47 Å and 1 Fe at 2.10 Å"}, "shortest_distances_of_other_pairs_Å": {"Fe–Fe": 2.88}, "lowest_mixture_of_other_formulas": [{"formula": "Te6O11Cl2", "space_group": "Cmcm", "share_of_atoms": 0.588, "formation_energy_eV_per_atom": -1.125, "structure_is_from": "the Materials Project"}, {"formula": "Fe2O3", "space_group": "R-3c", "share_of_atoms": 0.4, "formation_energy_eV_per_atom": -1.715, "structure_is_from": "the Materials Project"}, {"formula": "Te", "share_of_atoms": 0.008}, {"formula": "FeCl2", "space_group": "C2/m", "share_of_atoms": 0.004, "formation_energy_eV_per_atom": -1.217, "structure_is_from": "the Materials Project"}], "energy_above_that_mixture_meV_per_atom": 6}, "structure": {"cell": {"a": 4.889, "b": 9.255, "c": 10.249, "alpha": 75.31, "beta": 89.42, "gamma": 75.11}, "sites": [["Fe", "1a", 0, 0, 0], ["Fe", "1a", 0.0467, 0.8217, 0.5942], ["Fe", "1a", 0.232, 0.4943, 0.7542], ["Fe", "1a", 0.5211, 0.907, 0.292], ["Fe", "1a", 0.8241, 0.3197, 0.8476], ["Te", "1a", 0.1259, 0.6714, 0.1814], ["Te", "1a", 0.3488, 0.2607, 0.1015], ["Te", "1a", 0.4468, 0.1081, 0.7219], ["Te", "1a", 0.6036, 0.7175, 0.8702], ["Te", "1a", 0.6976, 0.563, 0.4963], ["Te", "1a", 0.918, 0.1413, 0.4082], ["Cl", "1a", 0.2627, 0.3536, 0.4282], ["Cl", "1a", 0.7704, 0.4596, 0.1692], ["O", "1a", 0.0694, 0.2067, 0.0128], ["O", "1a", 0.1067, 0.0288, 0.5782], ["O", "1a", 0.162, 0.2936, 0.7399], ["O", "1a", 0.2141, 0.0889, 0.2966], ["O", "1a", 0.266, 0.8493, 0.1711], ["O", "1a", 0.3151, 0.9698, 0.8602], ["O", "1a", 0.3181, 0.6957, 0.7477], ["O", "1a", 0.4159, 0.7573, 0.4664], ["O", "1a", 0.4578, 0.38, 0.9321], ["O", "1a", 0.5909, 0.4442, 0.6639], ["O", "1a", 0.628, 0.0656, 0.1301], ["O", "1a", 0.7255, 0.1318, 0.8373], ["O", "1a", 0.7439, 0.8494, 0.7279], ["O", "1a", 0.7914, 0.9563, 0.4249], ["O", "1a", 0.8332, 0.7274, 0.2957], ["O", "1a", 0.8854, 0.5308, 0.8523], ["O", "1a", 0.9415, 0.7799, 0.0112], ["O", "1a", 0.9816, 0.621, 0.5826]], "relaxed_in": "r²SCAN+U+rVV10 (U = 2.5 eV on Fe)", "before_relaxation": {"source": "a calculated one from the Materials Project", "space_group": "P-1", "cell": {"a": 4.976, "b": 9.362, "c": 10.64, "alpha": 106.04, "beta": 90.8, "gamma": 104.02}, "sites": [["Fe", "1a", 0, 0, 0], ["Fe", "2i", 0.2931, 0.5861, 0.5458], ["Fe", "2i", 0.4919, 0.9158, 0.6983], ["Te", "2i", 0.0884, 0.1988, 0.5693], ["Te", "2i", 0.1804, 0.3505, 0.2028], ["Te", "2i", 0.4095, 0.766, 0.1072], ["Cl", "2i", 0.2392, 0.4468, 0.8679], ["O", "2i", 0.0618, 0.4669, 0.3691], ["O", "2i", 0.0954, 0.8418, 0.834], ["O", "2i", 0.2038, 0.782, 0.5453], ["O", "2i", 0.212, 0.0577, 0.4307], ["O", "2i", 0.2714, 0.9478, 0.124], ["O", "2i", 0.2989, 0.1814, 0.9997], ["O", "2i", 0.3695, 0.3836, 0.5559], ["O", "2i", 0.4141, 0.1239, 0.7209], ["O", "2i", 0.4572, 0.2904, 0.2903]]}}, "notes_on_the_results": {"notes": ["The crystal's relaxation began in space group P-1 with 31 atoms in the primitive cell, and didn't keep that symmetry.", "Through its 6 O, each Fe shares edges with 0 to 3 Fe and 0 to 2 Te, and corners with 0 to 4 Fe (Fe–O–Fe 123 to 133°) and 4 to 6 Te. Through its 0 to 1 Cl and 3 to 5 O, each Te shares edges with 0 to 1 Fe and 0 to 1 Te, and corners with 2 to 7 Fe and 0 to 3 Te (Te–O/Cl–Te 81 to 131°).", "No other structure of this formula was found to lie lower.", "Occupations of the d shells' natural orbitals, out of 1 for each spin, with U = 2.5 eV on Fe: Fe4, majority 1.00 × 2, 0.99 × 2, 0.98 and minority 0.25, 0.23, 0.10, 0.08, 0.07; Fe3, majority 1.00 × 3, 0.99 × 2 and minority 0.27, 0.24, 0.10, 0.09, 0.08; Fe5, majority 1.00 × 3, 0.99 × 2 and minority 0.26, 0.22, 0.17, 0.09, 0.08; Fe2, majority 1.00 × 3, 0.99 × 2 and minority 0.26, 0.22, 0.11, 0.09, 0.07. Other sites are left out.", "The electrons with a U may settle in several states, and this is the lowest that a search found in this cell. The orbitals with a U have less symmetry than the starting structure, and the atoms were free to follow.", "The band gap is indirect, from the zone-boundary point k = (0.5, 0.5, 0) to a point near k = (0.02, 0.36, −0.22). Both edges of the gap belong to the minority spin. The least direct gap within one spin lies at the zone-boundary point k = (0, 0.5, 0.5). Here k is in the reciprocal axes of the conventional cell."]}, "run_times": {"relaxation_and_ground_state": ["The learned potential PET-OMat, first guess at the structure, which DFT may not use (31 atoms): 13 s on 4 vCPUs (AMD EPYC).", "Our DFT code, r²SCAN+U+rVV10 single point, 102 runs: from 19 s (31 atoms, 16 k-points, spin-polarised, light settings) to 2.3 min (31 atoms, 84 k-points, spin-polarised, light settings) on 16 vCPUs, summing to 1.7 h.", "Our DFT code, r²SCAN+U+rVV10 search for the lowest filling of the orbitals, 3 runs (31 atoms, 8 k-points, spin-polarised, light settings): 39 s to 2.6 min each on 16 vCPUs (AMD EPYC), summing to 4.8 min.", "Our DFT code, r²SCAN+U+rVV10 relaxation, 22 runs (spin-polarised): from 93 s (31 atoms, 96 k-points, 2 steps) to 8.1 min (31 atoms, 96 k-points, 11 steps) on 16 vCPUs (AMD EPYC), summing to 73 min.", "Our DFT code, r²SCAN+U+rVV10 single point (31 atoms, 84 k-points, spin-polarised, light settings): 3.2 min on 32 vCPUs (AMD EPYC).", "Our DFT code, r²SCAN+U+rVV10 single point (31 atoms, 84 k-points, spin-polarised, light settings): 2.7 min on 16 vCPUs (AMD EPYC).", "Our DFT code, r²SCAN+U+rVV10 single point with band energies, 3 runs (31 atoms, spin-polarised): from 59 s (36 k-points, bands at 16 k-points) to 4.2 min (96 k-points, bands at 193 k-points) on 16 vCPUs (AMD EPYC), summing to 8.4 min.", "Our DFT code, r²SCAN+U+rVV10+SOC single point with band energies (31 atoms, 36 k-points, bands at 16 k-points): 16 min on 16 vCPUs (AMD EPYC).", "Together these used 57 vCPU-hours."]}}